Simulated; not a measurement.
{"formula": "HfZn2", "space_group": "P6_3/mmc", "property": "surface energy and work function", "of": {"face": "(0 0 0 1)", "terminations": ["Hf, with Zn at 0.49 Å beneath it as cut", "3 Zn, with Hf at 1.57 Å and Zn at 2.06 Å beneath it as cut"]}, "method": {"name": "r²SCAN on a slab", "program": "dft", "known_error": "In our r²SCAN tests on four faces of Fe and Ni, work functions were 0.25 to 1.0 eV too low, and Fe's mean surface energy matched measurement; other magnets' are untested."}, "notes": ["The slab was started in the crystal's magnetic order, and no other was tried at the face.", "The surface stress is rough: in our test on one face of a metal, it went from 0.8 to 1.9 N/m with the mesh and the thickness.", "The moments are sizes, for each element's outermost atoms, however deep those lie. Each is within a sphere whose radius is about 0.4 of its atom's shortest bond, so a change in that bond at the face changes the value by that alone.", "The cut breaks 39.0 Hf–Zn (3.02 Å), 13.0 Zn–Zn (2.57 Å) and 4.3 Hf–Hf (3.15 Å) bonds per nm², for the two new faces together.", "The slab's two sides differ, so its energy and stress are their means, and any pair of numbers is in the order of the terminations.", "The slab is bare and stoichiometric. A learned potential (PET-OMat) chose its cut and starting positions, from which r²SCAN relaxed it, with its middle held. A reconstruction may have been missed, and no other thickness was tried.", "The values leave out spin–orbit coupling.", "The remaining notes are on the crystal's structure and ground state.", "r²SCAN can give a metal moments that are too large, or that the real one lacks, and can choose the wrong order."], "values": {"mean_surface_energy_J_per_m2": 1.76, "work_function_eV": [3.69, 4.64], "mean_tensile_surface_stress_averaged_over_directions_N_per_m": 1.8, "outer_atoms_move_out_from_slab_middle_A": [{"Hf": -0.13}, {"Zn": -0.06}], "moment_within_spheres_of_topmost_atoms_μB": [{"Hf": 0.57}, {"Hf": 0.5}], "their_moment_within_spheres_in_the_crystal_μB": [{"Hf": 0.59}, {"Hf": 0.59}]}, "structure": {"cell": {"a": 5.163, "c": 16.761}, "sites": [["Hf", "4e", 0, 0, 0.0921], ["Hf", "4f", "1/3", "2/3", 0.1562], ["Zn", "4f", "1/3", "2/3", 0.627], ["Zn", "6g", 0.5, 0, 0], ["Zn", "6h", 0.8384, 0.6768, 0.25]], "relaxed_in": "r²SCAN", "starting_structure": "a calculated one from the Materials Project", "slab": {"atoms": 24, "thickness_A": 16.8, "surface_cell": {"a": 5.16, "b": 5.16, "gamma": 120.0}}}, "ground_state": {"method": "r²SCAN", "program": "dft", "energy_above_hull_meV_per_atom": 0, "magnetic_order": "ferromagnetic"}, "notes_on_the_results": {"notes": ["Another cut of this face gives 1.8 J/m², as the mean of its two sides."]}, "run_times": {"this_property": ["The learned potential PET-OMat, first guess at the structure, which DFT may not use (24 atoms): 9 s on 4 vCPUs (AMD EPYC).", "The learned potential PET-OMat, screening and relaxations of candidate slabs, 3 runs (at most 96 atoms): from 51 s (1 face) to 96 s (6 faces) on 16 vCPUs (Intel Xeon), summing to 3.4 min.", "r²SCAN relaxation in a fixed cell, 2 runs (24 atoms, 49 k-points, spin-polarised, cell with vacuum): 2.6 min (5 steps) and 4.5 min (4 steps) on 4 vCPUs (Intel Xeon Platinum 8488C).", "r²SCAN relaxation in a fixed cell, 5 runs (72 atoms, 21 k-points, spin-polarised, cell with vacuum): from 5.0 min (4 steps) to 27 min (5 steps) on 16 vCPUs (Intel Xeon), summing to 68 min.", "r²SCAN single point, 5 runs (spin-polarised): from 37 s (24 atoms, 121 k-points, cell with vacuum) to 9.9 min (24 atoms, 660 k-points) on 16 vCPUs, summing to 27 min.", "r²SCAN single point (24 atoms, 121 k-points, spin-polarised, cell with vacuum): 5.9 min on 4 vCPUs (Intel Xeon Platinum 8488C).", "r²SCAN single point, 3 runs (spin-polarised): from 10 s (24 atoms, 660 k-points) to 28 s (72 atoms, 44 k-points, cell with vacuum) on one H100 GPU, summing to 56 s.", "r²SCAN single point (72 atoms, 44 k-points, spin-polarised, cell with vacuum): 18 min on 32 vCPUs (Intel Xeon).", "Together these used 37 vCPU-hours and 56 s of an H100.", "These runs were for 7 cuts of its faces together."]}}